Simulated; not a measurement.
{"formula": "La2O2(SO4)", "space_group": "C2/c", "property": "surface energy and band edges", "of": {"face": "(0 0 1)", "termination": "La, with O at 0.18 Å beneath it as cut"}, "method": {"name": "r²SCAN on a slab, with HSE06 for the band edges that are marked so", "program": "dft", "known_error": "In our tests on ten faces, ionisation energies were on average 0.4 eV off in HSE06 and 0.8 in r²SCAN, and up to 1.1 and 1.7 too low (MgO), and seven faces' affinities 0.3 and 0.4 eV off on average, and up to 0.9 and 1.2; the surface energy is untested."}, "notes": ["The band edges are the crystal's own, and leave out the face's states in the gap.", "The cut breaks 19.4 La–O (2.41 to 2.83 Å) bonds per nm², for the two new faces together.", "The slab is bare and stoichiometric. A learned potential (PET-OMat) chose its cut and starting positions, from which r²SCAN relaxed it, with its middle held. A reconstruction may have been missed.", "The remaining notes are on the crystal's structure and ground state.", "The gap in r²SCAN is typically 20 to 30% too narrow, by our tests."], "structure": {"cell": {"a": 14.409, "b": 4.288, "c": 8.389, "beta": 107.05}, "sites": [["La", "8f", 0.1673, 0.0057, 0.0836], ["S", "4e", 0, 0.442, 0.25], ["O", "8f", 0.001, 0.2387, 0.3941], ["O", "8f", 0.0888, 0.3657, 0.7931], ["O", "8f", 0.2473, 0.4869, 0.6236]], "relaxed_in": "r²SCAN", "starting_structure": "a calculated one from the Materials Project", "slab": {"atoms": 54, "thickness_A": 24.1, "surface_cell": {"a": 4.29, "b": 7.52, "gamma": 106.6}}}, "values": {"surface_energy_J_per_m2": 0.86, "ionisation_energy_eV": 5.26, "electron_affinity_eV": -0.03, "ionisation_energy_hse06_eV": 5.91, "electron_affinity_hse06_eV": -0.89, "filled_surface_states_above_valence_top_eV": 0.23, "tensile_surface_stress_averaged_over_directions_N_per_m": 0.4, "outer_atoms_move_out_from_slab_middle_A": {"La": -0.25}}, "ground_state": {"method": "r²SCAN", "program": "dft", "energy_above_hull_meV_per_atom": 0, "magnetic_order": "none"}, "notes_on_the_results": {"notes": ["The slab's lowest empty level lies 0.6 eV below the crystal's conduction band. It isn't counted as a state of the face, since it is bound by under 0.7 eV, if at all, and so probably spreads into the vacuum."]}, "run_times": {"this_property": ["The learned potential PET-OMat, first guess at the structure, which DFT may not use (18 atoms): 9 s on 4 vCPUs (AMD EPYC).", "The learned potential PET-OMat, screening and relaxations of candidate slabs, 3 runs (at most 128 atoms): from 74 s (1 face) to 8.5 min (12 faces) on 16 vCPUs, summing to 11 min.", "r²SCAN relaxation in a fixed cell, 6 runs (cell with vacuum): from 25 s (54 atoms, 12 k-points, 5 steps) to 86 s (108 atoms, 4 k-points, 6 steps) on 16 vCPUs (AMD EPYC), summing to 4.5 min.", "r²SCAN single point, 7 runs (cell with vacuum): from 14 s (36 atoms, 15 k-points) to 53 s (108 atoms, 9 k-points) on 16 vCPUs (AMD EPYC), summing to 3.1 min.", "r²SCAN single point, 5 runs: from 12 s (18 atoms, 45 k-points) to 27 s (36 atoms, 6 k-points, cell with vacuum) on 4 vCPUs (AMD EPYC), summing to 99 s.", "r²SCAN single point with band energies, 3 runs (cell with vacuum): from 47 s (54 atoms, 15 k-points, bands at 26 k-points) to 2.6 min (108 atoms, 9 k-points, bands at 17 k-points) on 16 vCPUs (AMD EPYC), summing to 4.4 min.", "r²SCAN single point with band energies, 2 runs (18 atoms, bands at 1 k-point): 9 s (36 k-points) and 13 s (30 k-points) on 4 vCPUs (AMD EPYC).", "HSE06 single point with band energies (18 atoms, 30 k-points, bands at 3 k-points): 30 s on 16 vCPUs (AMD EPYC).", "HSE06 single point, unfinished (72 atoms, 4 k-points, cell with vacuum): 5.0 h on 16 vCPUs (AMD EPYC).", "HSE06 single point, 2 runs (36 atoms, 6 k-points, cell with vacuum): 6.0 to 7.4 min each on 16 vCPUs (AMD EPYC).", "Together these used 90 vCPU-hours.", "These runs were for 3 cuts of its faces together."]}}